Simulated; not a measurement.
{"formula": "CsPbCl3", "space_group": "Pm-3m", "property": "relaxed structure and ground state", "method": {"name": "revPBE", "program": "dft", "in_general": "The crystal is relaxed with density functional theory in a plane-wave PAW code, using revPBE, a GGA functional, with spin. DFT starts from a learned potential's guess (PET-MAD or PET-OMat) where that lies near the starting structure, and from the starting structure too where the guess goes far. A few collinear magnetic orders are tried wherever a moment survives, and the relaxation keeps the starting symmetry unless such an order lowers it. All this is at 0 K, for perfectly ordered crystals, without zero-point energy, spin–orbit coupling, a Hubbard U or long-range dispersion forces.", "caveats": ["Spin–orbit coupling, which is left out, may narrow this gap. In our tests on 186 insulators with lead, pooled over methods from PBE and r²SCAN to hybrids and G₀W₀, it took 0.3 eV off the gap in the median, and up to 1.4."]}, "values": {"volume_Å3_per_atom": 39.72, "density_g_per_cm3": 3.73, "formation_energy_eV_per_atom": -1.518, "band_gap_eV": 2.47, "least_direct_gap_eV": 2.47, "magnetic_order": "none"}, "structure": {"cell": {"a": 5.834}, "sites": [["Cs", "1a", 0, 0, 0], ["Pb", "1b", 0.5, 0.5, 0.5], ["Cl", "3c", 0, 0.5, 0.5]], "relaxed_in": "revPBE", "starting_structure": "a calculated one from the Materials Project", "before_relaxation": {"space_group": "Pm-3m", "cell": {"a": 5.68}, "sites": [["Cs", "1a", 0, 0, 0], ["Pb", "1b", 0.5, 0.5, 0.5], ["Cl", "3c", 0, 0.5, 0.5]]}}, "notes_on_the_results": {"notes": ["Relaxed CsPbCl₃: space group Pm-3m, 5 atoms in the primitive cell, 39.72 Å³ per atom, 3.73 g/cm³", "Neighbours: Cs has 12 Cl at 4.13 Å [CsCl₁₂ cuboctahedron]. Pb has 6 Cl at 2.92 Å [PbCl₆ octahedron]. Cl has 2 Pb at 2.92 Å (180° apart) and 4 Cs at 4.13 Å.", "Formation energy: −1.518 eV per atom, from bcc Cs (space group Im-3m), fcc Pb (space group Fm-3m) and Cl₂ molecules.", "Magnetism: no moments survive from a start with parallel spins.", "Band gap (revPBE): 2.47 eV, direct, at R. Spin–orbit coupling, which is left out, may narrow this gap. In our tests on 186 insulators with lead, pooled over methods from PBE and r²SCAN to hybrids and G₀W₀, it took 0.3 eV off the gap in the median, and up to 1.4."]}, "run_times": {"this_calculation": ["revPBE single point (5 atoms, 54 k-points, spin-polarised): 3 s on 4 vCPUs (AMD EPYC).", "revPBE relaxation, 2 runs (5 atoms): 5 s (54 k-points, 5 steps) and 14 s (256 k-points, 3 steps) on 4 vCPUs.", "revPBE single point with band energies, 2 runs (5 atoms, 54 k-points): 4 s (bands at 19 k-points) and 5 s (bands at 2 k-points) on 4 vCPUs.", "Together these used 2.1 vCPU-minutes."]}}